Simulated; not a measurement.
{"formula": "Zr5Bi", "space_group": "Cmmm", "property": "plasma frequency and Fermi velocity", "method": {"name": "r²SCAN", "program": "The DFT code and BoltzTraP2 26.3.1", "known_error": "In our tests on 28 metals, its plasma frequencies missed the measured ones by 13% in the median and were mostly too high, most of all in the magnets Fe and FeSn, at 1.7 and 2.6 times the measured."}, "notes": ["BoltzTraP2 interpolated the bands from 650 irreducible k-points. The sums over the Fermi surface are at 300 K, without spin–orbit coupling. The plasma frequency is Drude's, unscreened. All electrons are taken to have one mean free path λ, which isn't calculated. Correlations that make electrons heavier are left out.", "These are the figures of the magnetic order that is given, and can change much with that order."], "caution": "The crystal's structure or ground state is in some doubt; see the notes after the results.", "values": {"plasma_frequency_eV": 2.84, "rms_fermi_velocity_1e5_m_per_s": 2.74, "resistivity_times_mean_free_path_1e-16_ohm_m2": 17.9, "lowest_plasma_frequency_eV": 2.59, "highest_plasma_frequency_eV": 3.17, "resistivity_times_mean_free_path_along_best_axis_1e-16_ohm_m2": 14.5, "resistivity_times_mean_free_path_along_worst_axis_1e-16_ohm_m2": 21.6, "spin_polarisation_of_current_percent": -1}, "structure": {"cell": {"a": 4.455, "b": 14.46, "c": 4.344}, "sites": [["Zr", "2a", 0, 0, 0], ["Zr", "4i", 0, 0.3296, 0], ["Zr", "4j", 0, 0.17, 0.5], ["Bi", "2c", 0.5, 0, 0.5]], "relaxed_in": "r²SCAN", "starting_structure": "a calculated one from the Alexandria database"}, "ground_state": {"method": "r²SCAN", "program": "dft", "energy_above_hull_meV_per_atom": 54, "magnetic_order": "ferromagnetic"}, "notes_on_the_results": {"notes": ["The plasma frequency is 3.17 eV along a, 2.72 along c and 2.59 along b, with a root mean square of 2.84.", "The resistivity times λ is 14.5 × 10⁻¹⁶ Ω m² along a, 19.0 along c and 21.6 along b, with a harmonic mean of 17.9.", "The mean plasma frequency is 2.00 eV for the majority spin and 2.02 eV for the minority spin, which add in squares. In these sums the two spins have 0.51 and 0.45 states per eV and atom, with root-mean-square velocities of 2.64 and 2.85 × 10⁵ m/s. With one relaxation time, the current's spin polarisation is 1%, in favour of the minority spin.", "The remaining notes are on the crystal's structure and ground state.", "DFT often gives a metal weak moments that the real one lacks, so this one's may not be real."]}, "run_times": {"this_property": ["r²SCAN single point with band energies, 5 runs (6 atoms, 672 k-points, spin-polarised): from 15 s (bands at 102 k-points) to 23 s (bands at 650 k-points) on 16 vCPUs (AMD EPYC), summing to 96 s.", "BoltzTraP2, band interpolation and Boltzmann transport, 3 runs (6 atoms, 14 bands): from 5 s (102 irreducible k-points) to 12 s (650 irreducible k-points) on 4 vCPUs (Intel Xeon), summing to 22 s.", "Together these used 27 vCPU-minutes."]}}